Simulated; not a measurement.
{"formula": "La5Ir2Au", "space_group": "I4/mcm", "property": "magnetic ground state among collinear orders", "method": {"name": "r²SCAN", "program": "dft", "known_error": "On metals with no moment on V to Ni or in an f shell in our tests, it told rightly whether a magnet has a net moment or is an antiferromagnet in 4 of 7, gave moments to 7 of 18 that have no magnetic order, and made weak magnets' moments several times too large. Its competing phases and elements may have used any of our builds. Put on one zero, their energies agreed within 0.13 meV per atom in nine of ten, but about one magnetic run in fifty ended in another state."}, "notes": ["The moments are spins alone, and a site's is that within a sphere whose radius is about 0.4 of its atom's shortest bond.", "A label such as La2 counts that element's sites, in the structure's order.", "The values with spin–orbit coupling rest on a further run, with no atom moved and the spins started along c. All the others leave it out.", "The polarisation is averaged over about 0.1 eV."], "caution": "Some of these results are doubtful; see the notes after them.", "structure": {"cell": {"a": 8.005, "c": 14.042}, "sites": [["La", "4c", 0, 0, 0], ["La", "16l", 0.1643, 0.6643, 0.1342], ["Ir", "8h", 0.3637, 0.8637, 0], ["Au", "4a", 0, 0, 0.25]], "relaxed_in": "r²SCAN", "starting_structure": "a calculated one from the Alexandria database"}, "values": {"magnetic_order": "ferromagnetic", "kind_of_order_is_decided_in_this_method": false, "net_moment_μB_per_formula_unit": 0.79, "magnetisation_T": 0.041, "site_moments_μB": {"La2": 0.05}, "spin_polarisation_at_fermi_level_percent": 13, "with_spin_orbit": {"net_spin_moment_μB_per_formula_unit": 0.56}, "without_it_on_the_same_k_points": {"net_spin_moment_μB_per_formula_unit": 0.74}, "list_of_orders": [{"order": "parallel spins", "energy_meV_per_magnetic_atom": 0}, {"order": "no moments", "energy_meV_per_magnetic_atom": 4.2}]}, "ground_state": {"method": "r²SCAN", "program": "dft", "energy_above_hull_meV_per_atom": 19}, "notes_on_the_results": {"notes": ["By their coarse meshes of k-points, the list's energies can be several meV off.", "The magnetic order is undecided, since a rougher run with opposed spins, which are slight within the atomic spheres, ended near or below parallel spins and wasn't followed up. The values are for the lowest of the other states. DFT often gives a metal weak moments that the real one lacks, so this one's may not be real.", "No state is clearly lower than this one, of those found from eight collinear starts. The list's distances and energies, per magnetic atom, are from rougher runs with fewer k-points, on the structure relaxed from parallel spins. With the full k-points, and relaxed only where that promised a gain, the best other state lies 4.7 meV per magnetic atom higher. Most of the moment lies outside the spheres of the atoms that count as magnetic, so these energies aren't couplings between those atoms' spins. One rougher run, whose opposed spins are slight within the atomic spheres, ended 2.5 meV per magnetic atom above parallel spins, and isn't counted among the other states. So parallel spins may lead by less or not at all. The atoms that count as magnetic here are 4/5 of the La."]}}